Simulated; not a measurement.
{"formula": "PbHgNpBr6", "space_group": "P-31c", "property": "electric field gradients and quadrupole couplings", "method": {"name": "r²SCAN+rVV10", "program": "dft", "known_error": "In our tests on 74 crystals, none a known magnet or with a U, 83 quadrupole couplings lay typically 10% from the measured ones, but small ones can be far off, and in four salts with nearly degenerate d orbitals Fe's Mössbauer splittings were mostly 1.6 to 3 times too large."}, "notes": ["The gradients are for atoms at rest. Vzz is the tensor's principal value of largest size. A coupling is the size of eQVzz/h, for the isotope's tabulated quadrupole moment Q (Stone, IAEA, INDC(NDS)-0833, 2021). The gradients are calculated with harder PAW data than usual, which can change the gradients at elements other than Hg by about a tenth.", "Spin–orbit coupling is left out, which can move the gradients at and beside Pb, Hg and Np. In our tests it moved some heavy elements' by next to nothing, and Bi's in Bi₂Se₃ by over half.", "The gradients are those of the magnetic state, whose order, uneven filling of the orbitals or slight distortion can give a site a gradient or an asymmetry that the structure's symmetry forbids. Where it makes a site's atoms differ, the largest is given. An NQR line leaves out the hyperfine field of that order, which would split it.", "The remaining notes are on the crystal's structure and ground state.", "A partly filled 5f shell has several states in r²SCAN, and a calculation can end in one that is up to 0.1 eV per atom above the lowest, with another gap and another ranking of the magnetic orders.", "The ground state's moments on neptunium are the spins alone, without the orbital moments that spin–orbit coupling brings. The real moments on neptunium, and their order, may be quite different, or they may vanish.", "r²SCAN puts the filled 5f levels of neptunium too high and the empty ones too low, so the real gap may be much wider than r²SCAN's, as it was by 1.5 to 2 eV in our tests of three dioxides.", "r²SCAN+rVV10 can choose the wrong magnetic order, or give one to a crystal that really has none."], "caution": "The crystal's structure or ground state is in some doubt; see the notes after the results.", "values": {"sites": {"Pb": {"Vzz_1e21_V_per_m2": 1.54, "asymmetry": 0.0}, "Hg": {"Vzz_1e21_V_per_m2": 0.0}, "Np": {"Vzz_1e21_V_per_m2": null}, "Br": {"Vzz_1e21_V_per_m2": -11.4, "asymmetry": 0.46, "isotope": "79Br", "quadrupole_coupling_size_MHz": 85.3, "highest_NQR_line_MHz": 44.2}}}, "structure": {"cell": {"a": 7.612, "c": 14.004}, "sites": [["Pb", "2c", "1/3", "2/3", 0.25], ["Hg", "2b", 0, 0, 0], ["Np", "2d", "2/3", "1/3", 0.25], ["Br", "12i", 0.0243, 0.3849, 0.6339]], "relaxed_in": "r²SCAN+rVV10", "starting_structure": "a calculated one from the Alexandria database"}, "ground_state": {"method": "r²SCAN+rVV10", "program": "dft", "energy_above_hull_meV_per_atom": 154, "magnetic_order": "antiferromagnetic", "kind_of_order_is_decided_in_this_method": false}, "notes_on_the_results": {"notes": ["In 10²¹ V/m², Vzz comes out as −5.08 (asymmetry 0.00) at Np. That isn't given as a value, since the f shell may be partly filled, and this calculation can't be relied on for which of its orbitals are filled.", "At Hg, Vzz is under 0.005 in size, and is counted as zero.", "The remaining notes are on the crystal's structure and ground state.", "The crystal's relaxation moved far from the starting structure.", "The crystal's strongest bonds, judged by their lengths, formed layers before its relaxation, and now form a three-dimensional network.", "The magnetic order is undecided, since the lowest states are too close to rank with confidence. The spins lie 7.6 Å or more apart and hardly couple, so they would be paramagnetic at all but the lowest temperatures.", "The gap depends on the order: in r²SCAN+rVV10 and on the same k-points, another state, with a net moment of 3.0 μB per formula unit, has a gap that is 0.06 eV narrower."]}, "run_times": {"this_property": ["r²SCAN+rVV10 single point with electric field gradients (18 atoms, 75 k-points, spin-polarised, 800 eV cutoff): 11 min on 16 vCPUs (Intel Xeon)."]}}